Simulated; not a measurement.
{"series": "Responses to fields and strains: Wurtzites with 2 Ca on cation sites and 2 O on anion sites, in a cell of 48 formula units, stress-free", "what_changes": "the host", "about": "These values are gathered from the members' own records, and the series may have further members that aren't given here. A pair of members is compared in the methods that have both. The methods disagree on it if two put it in opposite orders, each by more than any stated margin, and it's otherwise too close to tell if one is within that margin. Signs are counted likewise. A percentage is null where the mean size is within the margin. Agreement between methods doesn't show that they're right.", "quantities": [{"quantity": "the wurtzite phase's static permittivity along c", "methods_and_checks": ["DFT, for one domain at 0 K, from structures that the learned potential PET-MAD proposed. Each functional has its own relaxations. Against measurements, the static permittivity of stress-free cells in r²SCAN+rVV10 had errors of −35 to +15% (9 values) in AlN and its alloys."], "members": [{"member": "AlN", "r²SCAN+rVV10": 9.51, "r²SCAN": 9.54, "PBEsol": 10.2, "LDA": 9.92, "HSE06": 9.51}, {"member": "Al0.75Sc0.25N", "r²SCAN+rVV10": 12.42, "r²SCAN": 12.46, "PBEsol": 13.35, "LDA": 13.11, "HSE06": 12.33}, {"member": "Al0.67Sc0.33N", "r²SCAN+rVV10": 14.35, "r²SCAN": 14.29, "PBEsol": 15.61, "LDA": 15.47, "HSE06": 14.25}], "agreement": {"margin": 0.05, "all methods": {"on_each_member's_sign": {"agree": 3, "disagree": 0}, "on_each_pair's_order": {"agree": 3, "disagree": 0}}, "r²SCAN against r²SCAN+rVV10": {"on_each_member's_sign": {"agree": 3, "disagree": 0}, "on_each_pair's_order": {"agree": 3, "disagree": 0}, "mean_difference": 0.00333, "mean_absolute_difference_as_percent_of_the_mean_size": 0.4, "mean_absolute_difference_in_changes_between_members_as_percent_of_their_mean_size": 2.1}, "PBEsol against r²SCAN+rVV10": {"on_each_member's_sign": {"agree": 3, "disagree": 0}, "on_each_pair's_order": {"agree": 3, "disagree": 0}, "mean_difference": 0.96, "mean_absolute_difference_as_percent_of_the_mean_size": 7.9, "mean_absolute_difference_in_changes_between_members_as_percent_of_their_mean_size": 11.8}, "LDA against r²SCAN+rVV10": {"on_each_member's_sign": {"agree": 3, "disagree": 0}, "on_each_pair's_order": {"agree": 3, "disagree": 0}, "mean_difference": 0.74, "mean_absolute_difference_as_percent_of_the_mean_size": 6.1, "mean_absolute_difference_in_changes_between_members_as_percent_of_their_mean_size": 14.7}, "HSE06 against r²SCAN+rVV10": {"on_each_member's_sign": {"agree": 3, "disagree": 0}, "on_each_pair's_order": {"agree": 3, "disagree": 0}, "mean_difference": -0.0633, "mean_absolute_difference_as_percent_of_the_mean_size": 0.5, "mean_absolute_difference_in_changes_between_members_as_percent_of_their_mean_size": 2.1}}}, {"quantity": "the wurtzite phase's e33, in C/m²", "methods_and_checks": ["DFT, for one domain at 0 K, from structures that the learned potential PET-MAD proposed. Each functional has its own relaxations. Against measurements, the constants e of stress-free cells in r²SCAN+rVV10 had errors of −13 to +24% (14 values) in AlN and its alloys."], "members": [{"member": "AlN", "r²SCAN+rVV10": 1.6, "r²SCAN": 1.55, "PBEsol": 1.68, "LDA": 1.75, "HSE06": 1.62}, {"member": "Al0.75Sc0.25N", "r²SCAN+rVV10": 2.23, "r²SCAN": 2.15, "PBEsol": 2.37, "LDA": 2.51, "HSE06": 2.24}, {"member": "Al0.67Sc0.33N", "r²SCAN+rVV10": 2.89, "r²SCAN": 2.78, "PBEsol": 3.09, "LDA": 3.26, "HSE06": 2.9}], "agreement": {"margin": 0.015, "all methods": {"on_each_member's_sign": {"agree": 3, "disagree": 0}, "on_each_pair's_order": {"agree": 3, "disagree": 0}}, "r²SCAN against r²SCAN+rVV10": {"on_each_member's_sign": {"agree": 3, "disagree": 0}, "on_each_pair's_order": {"agree": 3, "disagree": 0}, "mean_difference": -0.08, "mean_absolute_difference_as_percent_of_the_mean_size": 3.6, "mean_absolute_difference_in_changes_between_members_as_percent_of_their_mean_size": 4.7}, "PBEsol against r²SCAN+rVV10": {"on_each_member's_sign": {"agree": 3, "disagree": 0}, "on_each_pair's_order": {"agree": 3, "disagree": 0}, "mean_difference": 0.14, "mean_absolute_difference_as_percent_of_the_mean_size": 6.2, "mean_absolute_difference_in_changes_between_members_as_percent_of_their_mean_size": 9.3}, "LDA against r²SCAN+rVV10": {"on_each_member's_sign": {"agree": 3, "disagree": 0}, "on_each_pair's_order": {"agree": 3, "disagree": 0}, "mean_difference": 0.267, "mean_absolute_difference_as_percent_of_the_mean_size": 11.9, "mean_absolute_difference_in_changes_between_members_as_percent_of_their_mean_size": 17.1}, "HSE06 against r²SCAN+rVV10": {"on_each_member's_sign": {"agree": 3, "disagree": 0}, "on_each_pair's_order": {"agree": 3, "disagree": 0}, "mean_difference": 0.0133, "mean_absolute_difference_as_percent_of_the_mean_size": 0.6, "mean_absolute_difference_in_changes_between_members_as_percent_of_their_mean_size": 0.8}}}, {"quantity": "the wurtzite phase's d33 with its plane clamped, in pm/V", "methods_and_checks": ["DFT, for one domain at 0 K, from structures that the learned potential PET-MAD proposed. Each functional has its own relaxations. Against measurements, the constants d of stress-free cells in r²SCAN+rVV10 had errors of −22 to +28% (9 values) in AlN and its alloys."], "members": [{"member": "AlN", "r²SCAN+rVV10": 4.6, "r²SCAN": 4.47, "PBEsol": 5.26, "LDA": 5.23, "HSE06": 4.69}, {"member": "Al0.75Sc0.25N", "r²SCAN+rVV10": 9.47, "r²SCAN": 9.07, "PBEsol": 11.3, "LDA": 11.62, "HSE06": 9.64}, {"member": "Al0.67Sc0.33N", "r²SCAN+rVV10": 15.84, "r²SCAN": 14.99, "PBEsol": 19.27, "LDA": 19.85, "HSE06": 16.11}], "agreement": {"margin": 0.05, "all methods": {"on_each_member's_sign": {"agree": 3, "disagree": 0}, "on_each_pair's_order": {"agree": 3, "disagree": 0}}, "r²SCAN against r²SCAN+rVV10": {"on_each_member's_sign": {"agree": 3, "disagree": 0}, "on_each_pair's_order": {"agree": 3, "disagree": 0}, "mean_difference": -0.46, "mean_absolute_difference_as_percent_of_the_mean_size": 4.6, "mean_absolute_difference_in_changes_between_members_as_percent_of_their_mean_size": 6.4}, "PBEsol against r²SCAN+rVV10": {"on_each_member's_sign": {"agree": 3, "disagree": 0}, "on_each_pair's_order": {"agree": 3, "disagree": 0}, "mean_difference": 1.97, "mean_absolute_difference_as_percent_of_the_mean_size": 19.8, "mean_absolute_difference_in_changes_between_members_as_percent_of_their_mean_size": 24.6}, "LDA against r²SCAN+rVV10": {"on_each_member's_sign": {"agree": 3, "disagree": 0}, "on_each_pair's_order": {"agree": 3, "disagree": 0}, "mean_difference": 2.26, "mean_absolute_difference_as_percent_of_the_mean_size": 22.7, "mean_absolute_difference_in_changes_between_members_as_percent_of_their_mean_size": 30.1}, "HSE06 against r²SCAN+rVV10": {"on_each_member's_sign": {"agree": 3, "disagree": 0}, "on_each_pair's_order": {"agree": 3, "disagree": 0}, "mean_difference": 0.177, "mean_absolute_difference_as_percent_of_the_mean_size": 1.8, "mean_absolute_difference_in_changes_between_members_as_percent_of_their_mean_size": 1.6}}}, {"quantity": "the wurtzite phase's thickness coupling kt², in %", "methods_and_checks": ["DFT, for one domain at 0 K, from structures that the learned potential PET-MAD proposed. Each functional has its own relaxations. Against measurements, the coupling of stress-free cells in r²SCAN+rVV10 had errors of −4 to +94% (7 values) in AlN and its alloys."], "members": [{"member": "AlN", "r²SCAN+rVV10": 8.0, "r²SCAN": 7.6, "PBEsol": 8.9, "LDA": 9.4, "HSE06": 8.3}, {"member": "Al0.75Sc0.25N", "r²SCAN+rVV10": 16.1, "r²SCAN": 15.0, "PBEsol": 18.5, "LDA": 20.1, "HSE06": 16.5}, {"member": "Al0.67Sc0.33N", "r²SCAN+rVV10": 26.5, "r²SCAN": 24.8, "PBEsol": 30.1, "LDA": 32.1, "HSE06": 27.1}], "agreement": {"margin": 0.15, "all methods": {"on_each_member's_sign": {"agree": 3, "disagree": 0}, "on_each_pair's_order": {"agree": 3, "disagree": 0}}, "r²SCAN against r²SCAN+rVV10": {"on_each_member's_sign": {"agree": 3, "disagree": 0}, "on_each_pair's_order": {"agree": 3, "disagree": 0}, "mean_difference": -1.07, "mean_absolute_difference_as_percent_of_the_mean_size": 6.3, "mean_absolute_difference_in_changes_between_members_as_percent_of_their_mean_size": 7.0}, "PBEsol against r²SCAN+rVV10": {"on_each_member's_sign": {"agree": 3, "disagree": 0}, "on_each_pair's_order": {"agree": 3, "disagree": 0}, "mean_difference": 2.3, "mean_absolute_difference_as_percent_of_the_mean_size": 13.6, "mean_absolute_difference_in_changes_between_members_as_percent_of_their_mean_size": 14.6}, "LDA against r²SCAN+rVV10": {"on_each_member's_sign": {"agree": 3, "disagree": 0}, "on_each_pair's_order": {"agree": 3, "disagree": 0}, "mean_difference": 3.67, "mean_absolute_difference_as_percent_of_the_mean_size": 21.7, "mean_absolute_difference_in_changes_between_members_as_percent_of_their_mean_size": 22.7}, "HSE06 against r²SCAN+rVV10": {"on_each_member's_sign": {"agree": 3, "disagree": 0}, "on_each_pair's_order": {"agree": 3, "disagree": 0}, "mean_difference": 0.433, "mean_absolute_difference_as_percent_of_the_mean_size": 2.6, "mean_absolute_difference_in_changes_between_members_as_percent_of_their_mean_size": 1.6}}}, {"quantity": "the wurtzite phase's C33, in GPa", "methods_and_checks": ["DFT, for one domain at 0 K, from structures that the learned potential PET-MAD proposed. Each functional has its own relaxations. Against measurements, the stiffness of stress-free cells in r²SCAN+rVV10 had errors of −16 to +14% (19 values) in AlN and its alloys."], "members": [{"member": "AlN", "r²SCAN+rVV10": 348.0, "r²SCAN": 348.0, "PBEsol": 319.0, "LDA": 334.0, "HSE06": 345.0}, {"member": "Al0.75Sc0.25N", "r²SCAN+rVV10": 235.0, "r²SCAN": 237.0, "PBEsol": 210.0, "LDA": 216.0, "HSE06": 233.0}, {"member": "Al0.67Sc0.33N", "r²SCAN+rVV10": 183.0, "r²SCAN": 186.0, "PBEsol": 160.0, "LDA": 164.0, "HSE06": 180.0}], "agreement": {"margin": 1.5, "all methods": {"on_each_member's_sign": {"agree": 3, "disagree": 0}, "on_each_pair's_order": {"agree": 3, "disagree": 0}}, "r²SCAN against r²SCAN+rVV10": {"on_each_member's_sign": {"agree": 3, "disagree": 0}, "on_each_pair's_order": {"agree": 3, "disagree": 0}, "mean_difference": 1.67, "mean_absolute_difference_as_percent_of_the_mean_size": 0.7, "mean_absolute_difference_in_changes_between_members_as_percent_of_their_mean_size": 1.8}, "PBEsol against r²SCAN+rVV10": {"on_each_member's_sign": {"agree": 3, "disagree": 0}, "on_each_pair's_order": {"agree": 3, "disagree": 0}, "mean_difference": -25.7, "mean_absolute_difference_as_percent_of_the_mean_size": 10.1, "mean_absolute_difference_in_changes_between_members_as_percent_of_their_mean_size": 3.6}, "LDA against r²SCAN+rVV10": {"on_each_member's_sign": {"agree": 3, "disagree": 0}, "on_each_pair's_order": {"agree": 3, "disagree": 0}, "mean_difference": -17.3, "mean_absolute_difference_as_percent_of_the_mean_size": 6.8, "mean_absolute_difference_in_changes_between_members_as_percent_of_their_mean_size": 3.0}, "HSE06 against r²SCAN+rVV10": {"on_each_member's_sign": {"agree": 3, "disagree": 0}, "on_each_pair's_order": {"agree": 3, "disagree": 0}, "mean_difference": -2.67, "mean_absolute_difference_as_percent_of_the_mean_size": 1.0, "mean_absolute_difference_in_changes_between_members_as_percent_of_their_mean_size": 0.6}}}]}